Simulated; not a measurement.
{"formula": "Ni2Rh2AsP", "space_group": "P4mm", "property": "orbital make-up of the electronic states", "method": {"name": "r²SCAN, with Löwdin's projections of the states", "program": "our DFT code", "known_error": "In our tests on 61 crystals, our DFT code and VASP agreed within 0.05 eV on a centre and 1 point on a share nine times in ten, but another choice of orbitals often changes a share by 10 to 60% of itself, and typically moves a centre by 0.1 eV, or by 0.3 for an early metal's d and 0.7 for a metal's p."}, "notes": ["Our DFT code projects the states on free atoms' orbitals, made orthogonal by Löwdin's method, and our own script averages over energy, so counts and shares are approximate.", "A shell's centre is the mean energy of the middle 80% of its filled states, over all its element's atoms, and its marks are the means around their 10% and 90% points. Its count includes its share of the bonds, so a formally empty shell has one too.", "Energies are from the Fermi level, and states are counted down to −12 eV, or −17 for As 4s, As 4p and P 3p. A shell may have gaps between its marks, so its centre is a mean and needn't be a level. Weight in a distant band can pull a mark far out, and the centre too.", "Densities of states are of both spins, and are converged to about 5%, except beside narrow peaks and in dips. Those at the Fermi level are averaged over about 0.1 eV, so beside a steep edge they take in its tail.", "The rest of the states lies in shells that aren't named, such as most elements' outer s, or in no orbital, as between the atoms. Most metals' empty p shells aren't projected on, so their neighbours' counts and shares take in part of that weight."], "values": {"filled_shells": {"Ni 3d": {"electrons_per_atom": 8.9, "centre_eV": -2.52, "lower_mark_eV": -4.8, "upper_mark_eV": -1.0}, "Rh 4d": {"electrons_per_atom": 8.3, "centre_eV": -2.88, "lower_mark_eV": -5.8, "upper_mark_eV": -1.0}, "As 4s": {"electrons_per_atom": 1.6, "centre_eV": -13.06, "lower_mark_eV": -14.0, "upper_mark_eV": -8.5}, "As 4p": {"electrons_per_atom": 3.6, "centre_eV": -5.64, "lower_mark_eV": -7.6, "upper_mark_eV": -2.4}, "P 3p": {"electrons_per_atom": 3.5, "centre_eV": -5.98, "lower_mark_eV": -7.6, "upper_mark_eV": -2.7}}, "states_at_the_fermi_level_per_eV_per_atom": 0.13, "mean_states_per_eV_per_atom_in_ranges_from_the_fermi_level": {"−1.5 to 0 eV": 0.93, "−0.3 to 0 eV": 0.13, "0 to 0.3 eV": 0.14, "0 to 1.5 eV": 0.41}, "shares_at_the_fermi_level_percent": {"Ni 3d": 35, "Rh 4d": 34, "P 3p": 12, "As 4p": 11, "As 4s": 2, "the rest": 6}, "states_at_the_fermi_level_per_eV_per_atom_of_its_element": {"Ni 3d": 0.14, "Rh 4d": 0.13, "As 4s": 0.019, "As 4p": 0.083, "P 3p": 0.092}}, "structure": {"cell": {"a": 3.536, "c": 5.987}, "sites": [["Ni", "2c", 0.5, 0, 0], ["Rh", "1a", 0, 0, 0.3435], ["Rh", "1b", 0.5, 0.5, 0.6097], ["As", "1a", 0, 0, 0.7377], ["P", "1b", 0.5, 0.5, 0.2348]], "relaxed_in": "r²SCAN", "starting_structure": "a calculated one from the Open Quantum Materials Database"}, "ground_state": {"method": "r²SCAN", "program": "our DFT code", "energy_above_hull_meV_per_atom": 3, "magnetic_order": "none"}, "notes_on_the_results": {"notes": ["Within 1.5 eV of the Fermi level the density of states, per eV and atom and averaged over about 0.1 eV, is highest (1.73) at −1.05 eV. Within 1.5 eV of the Fermi level it is lowest (0.13) at −0.05 eV."]}, "run_times": {"this_property": ["Our DFT code, r²SCAN single point with density of states (6 atoms, 600 k-points, 3,971-point k-mesh for the density of states): 51 s on 4 vCPUs (AMD EPYC)."]}}